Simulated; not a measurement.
{"material": "amorphous SiO₂/largely crystalline HfO₂ with an oxide layer of 50% Al and 50% Be, at 3.6×10¹⁴ cations/cm²", "family": "thinner and thicker dipole layers between amorphous silica and largely crystalline hafnia", "design": {"dopant": "Be", "codopant": "Al", "share": 50, "cations": 4}, "added_cations_1e14_per_cm2": {"Al": 1.81, "Be": 1.81}, "method": "Learned potentials made this structure. NEP89 quenched the two films, and PET-MAD relaxed them, and then, with every mass set to 25 u, melted the middle of the stack at 5000 K, held it at 3200 K for 4.5 ps, cooled it to 1400 K in 9 ps and then to 100 K, and relaxed it. r²SCAN at 500 eV (PAW, Γ point, dipole correction) then relaxed it for up to 12 steps, towards 0.12 eV/Å. Atoms tagged 0 stayed where the potentials put them, and those tagged 2 moved as one body. The undoped stacks' and crystalline oxides' values were calculated beforehand in the DFT code, with the same PAW files. A threshold shift is the vacuum step of a blank, which is the same stack with a layer of HfO₂, less this stack's. The blank's layer has as many cations as this one. What HSE06 adds to the blank is taken from a blank with eight. No cell was tested for whether bonds still join the silica to the hafnia.", "check_against_measurements": "At this dose the method failed its check. With La, Al and Y, mean shifts from the blank were 0.165 V off, where predicting no shift gives 0.166, though the three came out in the measured order. From the stack with no layer, which wasn't the check's zero, they were 0.05 V off. The measured values were interpolated or scaled from other doses, and the other elements and quantities are unchecked at this one. Measured with Al alone, in other stacks: +40 mV for each 10¹⁴/cm² (Suarez-Segovia et al., IEEE Electron Device Letters), and +0.12 V for 0.56 nm of its oxide (Zheng et al., IEEE Transactions on Electron Devices, 2022). No measured shift was compared for Be.", "limits": "There is no silicon channel, gate metal or fixed charge, and the layer was put at the interface by hand. The potentials have no explicit long-range electrostatics. PET-MAD's energies favour large dipoles more than r²SCAN's do, so it probably exaggerates differences between layers. The slab's free faces can set its gap. The melt's height is fixed by an assumed volume for each oxide, which the added thickness mostly repeats.", "note": "This is one small glass. Its step scatters from glass to glass by 0.6 to 1.2 V, depending on the layer, so only the mean of many is a prediction. A state's shares are as the DFT code divides it among the atoms, and another division would give other shares.", "zero_of_the_shifts": "The blank only adds HfO₂ to HfO₂, which should shift nothing, yet its vacuum step lies 0.21 ± 0.05 V from that of the stack with no layer, for an unknown cause. So the zero of these shifts is unsure by about that much, and those from the blank were mostly more negative than the measured ones.", "threshold_shift_of_all_cells_V": {"mean": 0.135, "standard_error": 0.071, "cells": 126, "mean_from_the_stack_with_no_layer": 0.341}, "r2SCAN": {"vacuum_step_hafnia_less_silica_eV": -1.68, "slab_gap_eV": 4.263, "highest_filled_state_shares": {"O": 0.96, "Si": 0.02, "Hf": 0.02, "Al": 0.0, "Be": 0.0}, "lowest_empty_state_shares": {"O": 0.39, "Si": 0.0, "Hf": 0.61, "Al": 0.0, "Be": 0.0}, "threshold_shift_V": 0.491, "largest_force_left_eV_per_angstrom": 0.1, "dopants": {"Al": {"effective_coordination_number": 3.89, "oxygen_bond_angstrom": 1.752, "share_of_its_oxygens_on_Si": 0.43, "share_of_its_oxygens_on_Hf": 0.71}, "Be": {"effective_coordination_number": 3.34, "oxygen_bond_angstrom": 1.61, "share_of_its_oxygens_on_Si": 0.29, "share_of_its_oxygens_on_Hf": 1.0}}, "Si_O_Si_bridges": 40, "oxygens_on_one_Si": 16, "O_O_bonds": 0}, "structure_from_the_learned_potentials": {"cell_angstrom": [10.5, 10.5, 27.0], "elements": "O O Si O O O O O O O Si O O O Si Si O O Si Si O O Si Si O O Si O Si Si O Si Si Si Si Si O Si Si O Si O Si O O O O O Si O O O O O O Si O O O O O O O Si O O Si O O O O O O Hf Hf Hf O O O Hf O O O O O Hf O O O Hf Hf Hf O O O Hf O O O O O Hf O O O O O O O Hf O O O O Hf O Hf O O Hf Hf O O O Hf O O O O O Hf O Hf Hf Hf Hf O Hf O O O Hf O Hf Al O O O O Be O Be Al", "tags": "101000101101001011110110100000111000111111111010111100001000001000010111221122212111221111121222212112122121221211111212211122222221111211122221111111111", "positions_angstrom": [[8.258, 8.868, 9.796], [10.096, 2.97, 5.955], [0.868, 9.659, 11.055], [10.276, 7.886, 8.079], [8.275, 9.634, 7.435], [0.673, 5.413, 7.197], [8.531, 4.89, 10.256], [6.567, 9.819, 5.29], [1.082, 6.176, 9.626], [1.385, 0.392, 11.89], [7.968, 6.648, 6.304], [1.974, 6.997, 18.022], [10.433, 0.871, 7.5], [6.603, 4.826, 8.296], [6.082, 7.217, 11.81], [10.237, 1.318, 5.945], [7.527, 4.726, 14.759], [7.432, 1.094, 14.439], [7.671, 2.097, 11.21], [2.24, 5.42, 10.491], [8.426, 7.992, 5.448], [3.886, 2.175, 11.171], [8.895, 5.606, 14.782], [3.906, 7.888, 7.854], [3.483, 6.457, 10.436], [9.047, 0.356, 5.321], [1.273, 0.52, 8.331], [5.052, 3.951, 6.475], [8.095, 9.594, 5.822], [8.754, 8.41, 8.387], [5.628, 6.524, 13.252], [3.514, 8.052, 10.667], [3.254, 2.566, 9.702], [2.573, 0.771, 5.791], [4.541, 2.48, 6.926], [5.128, 10.182, 5.956], [2.062, 8.526, 11.216], [8.974, 0.97, 15.023], [8.266, 9.4, 11.299], [7.365, 8.23, 12.035], [6.949, 4.709, 9.902], [4.845, 8.257, 11.562], [3.988, 2.345, 12.794], [2.8, 4.107, 9.772], [2.23, 5.284, 12.174], [2.347, 10.496, 7.227], [6.641, 3.118, 10.33], [4.578, 6.407, 7.706], [9.639, 3.719, 10.004], [0.404, 3.95, 11.019], [6.283, 5.977, 10.755], [9.097, 2.248, 10.458], [7.896, 7.128, 7.873], [5.435, 1.147, 6.637], [3.135, 2.264, 6.13], [9.962, 4.317, 6.918], [7.569, 0.412, 11.398], [4.354, 2.448, 8.532], [2.32, 7.533, 7.616], [6.473, 6.124, 5.947], [8.878, 5.3, 6.194], [1.109, 0.936, 5.11], [3.935, 8.702, 9.247], [0.96, 6.769, 8.091], [9.624, 3.639, 8.364], [4.681, 8.892, 6.841], [5.628, 5.337, 7.098], [1.963, 1.713, 9.205], [3.78, 10.468, 5.032], [9.866, 9.307, 11.668], [2.228, 4.485, 14.657], [0.79, 9.958, 9.459], [5.688, 5.69, 19.958], [6.943, 2.188, 21.539], [0.933, 4.019, 13.024], [5.364, 2.356, 17.72], [8.411, 5.693, 20.144], [5.689, 2.189, 19.957], [5.651, 0.44, 21.914], [3.661, 5.718, 13.919], [5.649, 7.445, 21.914], [4.317, 0.576, 18.183], [9.978, 3.871, 18.316], [2.906, 7.479, 14.075], [0.396, 3.941, 21.906], [9.527, 7.441, 20.432], [2.312, 10.488, 14.635], [9.797, 7.714, 18.178], [6.463, 2.786, 16.264], [2.848, 0.791, 16.495], [8.385, 9.377, 17.353], [6.945, 9.187, 21.539], [5.056, 1.331, 13.53], [3.163, 2.192, 20.154], [5.692, 9.186, 19.956], [9.526, 3.941, 20.431], [0.397, 0.44, 21.906], [6.773, 8.056, 16.919], [8.413, 9.19, 20.146], [4.536, 4.09, 18.329], [1.032, 8.634, 16.053], [4.275, 7.444, 20.444], [1.568, 0.336, 17.906], [8.093, 7.439, 21.962], [2.838, 3.941, 21.966], [3.716, 9.299, 16.39], [5.65, 3.943, 21.914], [4.582, 6.049, 15.765], [8.09, 3.941, 21.958], [1.688, 9.19, 21.539], [9.758, 5.6, 16.148], [0.396, 7.441, 21.906], [6.034, 9.262, 14.43], [10.176, 1.312, 13.955], [3.706, 5.788, 17.582], [2.368, 2.342, 13.255], [0.018, 1.991, 17.681], [0.439, 5.685, 19.95], [8.303, 7.115, 14.582], [1.689, 5.689, 21.538], [6.945, 5.691, 21.539], [9.017, 9.948, 15.623], [6.821, 0.044, 17.656], [9.158, 1.984, 16.268], [9.526, 0.442, 20.433], [3.161, 9.193, 20.153], [2.837, 0.442, 21.968], [3.162, 5.692, 20.152], [0.436, 2.189, 19.952], [8.092, 0.44, 21.961], [4.277, 0.442, 20.445], [9.573, 0.238, 18.327], [6.427, 7.478, 14.959], [1.101, 8.793, 17.961], [5.272, 9.223, 17.751], [4.278, 3.943, 20.442], [4.678, 3.764, 13.351], [6.544, 3.076, 14.278], [9.917, 5.015, 13.652], [0.438, 9.186, 19.951], [8.409, 2.19, 20.145], [1.69, 2.19, 21.538], [2.835, 7.441, 21.967], [0.339, 5.629, 17.746], [1.313, 0.876, 13.513], [4.483, 7.463, 18.373], [1.367, 2.268, 16.206], [7.621, 2.831, 12.629], [3.802, 2.529, 16.369], [2.317, 3.543, 16.033], [2.041, 4.638, 17.196], [6.155, 0.224, 14.037], [2.488, 8.77, 15.116]]}, "structure_after_r2SCAN": {"cell_angstrom": [10.5, 10.5, 27.0], "elements": "O O Si O O O O O O O Si O O O Si Si O O Si Si O O Si Si O O Si O Si Si O Si Si Si Si Si O Si Si O Si O Si O O O O O Si O O O O O O Si O O O O O O O Si O O Si O O O O O O Hf Hf Hf O O O Hf O O O O O Hf O O O Hf Hf Hf O O O Hf O O O O O Hf O O O O O O O Hf O O O O Hf O Hf O O Hf Hf O O O Hf O O O O O Hf O Hf Hf Hf Hf O Hf O O O Hf O Hf Al O O O O Be O Be Al", "tags": "101000101101001011110110100000111000111111111010111100001000001000010111221122212111221111121222212112122121221211111212211122222221111211122221111111111", "positions_angstrom": [[8.229, 8.85, 9.792], [10.096, 2.97, 5.955], [0.85, 9.662, 11.029], [10.276, 7.886, 8.079], [8.275, 9.634, 7.435], [0.673, 5.413, 7.197], [8.505, 4.876, 10.255], [6.567, 9.819, 5.29], [1.082, 6.203, 9.632], [1.319, 0.44, 11.821], [7.968, 6.648, 6.304], [1.77, 7.083, 17.944], [10.433, 0.871, 7.5], [6.603, 4.826, 8.296], [6.062, 7.236, 11.798], [10.237, 1.318, 5.945], [7.41, 4.733, 14.651], [7.228, 1.074, 14.384], [7.629, 2.081, 11.187], [2.267, 5.47, 10.461], [8.426, 7.992, 5.448], [3.794, 2.187, 11.158], [8.747, 5.654, 14.675], [3.906, 7.888, 7.854], [3.507, 6.501, 10.434], [9.047, 0.356, 5.321], [1.273, 0.52, 8.331], [5.052, 3.951, 6.475], [8.095, 9.594, 5.822], [8.754, 8.41, 8.387], [5.529, 6.55, 13.217], [3.519, 8.1, 10.658], [3.223, 2.589, 9.674], [2.573, 0.771, 5.791], [4.541, 2.48, 6.926], [5.128, 10.182, 5.956], [2.072, 8.564, 11.22], [8.778, 0.95, 14.935], [8.248, 9.395, 11.289], [7.349, 8.233, 12.042], [6.924, 4.71, 9.904], [4.857, 8.314, 11.531], [3.834, 2.372, 12.776], [2.797, 4.142, 9.752], [2.175, 5.337, 12.128], [2.347, 10.496, 7.227], [6.604, 3.12, 10.321], [4.578, 6.407, 7.706], [9.601, 3.699, 9.993], [0.356, 3.918, 11.012], [6.27, 5.988, 10.753], [9.048, 2.23, 10.426], [7.896, 7.128, 7.873], [5.435, 1.147, 6.637], [3.135, 2.264, 6.13], [9.962, 4.317, 6.918], [7.541, 0.4, 11.372], [4.354, 2.448, 8.532], [2.32, 7.533, 7.616], [6.473, 6.124, 5.947], [8.878, 5.3, 6.194], [1.109, 0.936, 5.11], [3.917, 8.734, 9.23], [0.96, 6.769, 8.091], [9.624, 3.639, 8.364], [4.681, 8.892, 6.841], [5.628, 5.337, 7.098], [1.929, 1.747, 9.175], [3.78, 10.468, 5.032], [9.854, 9.287, 11.641], [2.128, 4.583, 14.604], [0.796, 9.938, 9.435], [5.463, 5.787, 19.853], [6.718, 2.285, 21.434], [0.836, 4.12, 12.976], [5.161, 2.432, 17.626], [8.186, 5.789, 20.04], [5.464, 2.286, 19.852], [5.426, 0.536, 21.809], [3.562, 5.788, 13.86], [5.424, 7.542, 21.809], [4.072, 0.67, 18.086], [9.757, 3.96, 18.212], [2.793, 7.541, 14.008], [0.171, 4.038, 21.801], [9.302, 7.538, 20.328], [2.112, 10.545, 14.562], [9.578, 7.804, 18.083], [6.282, 2.851, 16.187], [2.629, 0.883, 16.402], [8.148, 9.458, 17.345], [6.72, 9.284, 21.434], [4.857, 1.328, 13.517], [2.938, 2.288, 20.049], [5.466, 9.282, 19.851], [9.301, 4.037, 20.326], [0.172, 0.537, 21.802], [6.57, 8.124, 16.918], [8.188, 9.286, 20.041], [4.337, 4.17, 18.237], [0.826, 8.648, 15.934], [4.05, 7.54, 20.339], [1.305, 0.412, 17.767], [7.868, 7.536, 21.858], [2.613, 4.038, 21.861], [3.456, 9.368, 16.34], [5.425, 4.04, 21.81], [4.461, 6.136, 15.722], [7.865, 4.037, 21.853], [1.463, 9.286, 21.434], [9.622, 5.635, 16.033], [0.171, 7.537, 21.802], [5.788, 9.277, 14.466], [9.971, 1.23, 13.854], [3.512, 5.871, 17.516], [2.209, 2.405, 13.221], [-0.205, 2.087, 17.562], [0.214, 5.782, 19.845], [8.119, 7.154, 14.559], [1.464, 5.785, 21.433], [6.72, 5.788, 21.434], [8.806, 9.961, 15.61], [6.576, 0.147, 17.58], [8.977, 2.036, 16.118], [9.301, 0.538, 20.328], [2.936, 9.29, 20.049], [2.612, 0.538, 21.864], [2.936, 5.789, 20.047], [0.211, 2.285, 19.847], [7.867, 0.536, 21.856], [4.052, 0.538, 20.34], [9.326, 0.366, 18.241], [6.249, 7.496, 14.972], [0.883, 8.862, 17.832], [5.039, 9.311, 17.657], [4.052, 4.04, 20.337], [4.555, 3.783, 13.311], [6.417, 3.085, 14.204], [9.793, 5.123, 13.54], [0.213, 9.283, 19.847], [8.184, 2.287, 20.04], [1.465, 2.287, 21.433], [2.61, 7.538, 21.862], [0.149, 5.704, 17.651], [1.133, 0.932, 13.427], [4.26, 7.56, 18.281], [1.171, 2.378, 16.107], [7.567, 2.813, 12.607], [3.607, 2.613, 16.276], [2.161, 3.625, 15.961], [1.857, 4.72, 17.122], [5.938, 0.226, 14.021], [2.293, 8.828, 15.023]]}, "run_times": ["melt and quench of 2 cells with the learned potential PET-MAD, 64 runs (153 atoms): 2,022 to 5,559 s each on 4 vCPUs (AMD EPYC, Intel Xeon).", "r²SCAN relaxation, 128 runs (153 atoms): 87 to 717 s each on 16 vCPUs (AMD EPYC, Intel Xeon).", "HSE06 single point, 4 runs (153 atoms): 352 to 826 s each on 16 vCPUs (AMD EPYC, Intel Xeon)."]}